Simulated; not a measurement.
{"formula": "BiSnO2F", "space_group": "P2_1/m", "property": "lattice thermal conductivity", "of": {"temperature_K": 300}, "method": {"name": "the phonons' Boltzmann equation with three-phonon, four-phonon and isotope scattering, and wave-like tunnelling between branches, on forces from r²SCAN", "program": "The DFT code, phono3py 4.13 and FourPhonon 1.3, with our own scripts for the force constants", "known_error": "In our tests near 300 K, some in PBEsol, crystals that were too anharmonic for this method or had imaginary modes came out at 0.3 to 4 times the measured value."}, "notes": ["The crystal is taken as perfectly ordered, and any mixing of its elements on one kind of site, as in a solid solution, would usually lower the conductivity, and greatly if their masses differ widely.", "Wavevectors q are in the reciprocal axes of the conventional cell.", "The vibrations are calculated without spin–orbit coupling, which can shift them with such heavy atoms.", "The remaining notes are on the crystal's structure and ground state.", "With spin–orbit coupling a gap in r²SCAN is usually too narrow, so it needn't be nearer the real one than the gap without."], "caution": "Some of these results are doubtful; see the notes after them.", "structure": {"cell": {"a": 5.821, "b": 3.78, "c": 10.124, "beta": 130.1}, "sites": [["Bi", "2e", 0.1598, 0.25, 0.3802], ["Sn", "2e", 0.6696, 0.25, 0.8677], ["O", "2e", 0.1197, 0.25, 0.1202], ["O", "2e", 0.6187, 0.25, 0.6297], ["F", "2e", 0.81, 0.25, 0.4586]], "relaxed_in": "r²SCAN", "starting_structure": "a calculated one from the Alexandria database"}, "values": {"conductivity_W_per_m_K": null}, "ground_state": {"method": "r²SCAN", "program": "dft", "energy_above_hull_meV_per_atom": 152, "magnetic_order": "none"}, "notes_on_the_results": {"notes": ["The conductivity isn't settled, since at 300 K the calculated widths of its phonons are on average 8.0% of their frequencies, and we trust this perturbation theory only up to 8%. The fitted force constants give no imaginary phonon.", "The solution itself came to 2.46 W/(m K), as a mean over directions. That and the figures below may be far off, and count as no values. In our tests, crystals that were too anharmonic mostly came out at 0.4 to 0.9 times their measured conductivities, but CuI at 4 times. The force constants were fitted to the forces in 142 randomly displaced supercells, with Born charges found by perturbation theory with r²SCAN.", "By direction, the solution came to 1.18 W/(m K) along a, 3.56 along b and 2.44 along c, and its principal values are 1.08, 2.75 and 3.56. The lowest lies 15° from a.", "The heat capacity is 2.10 MJ/(m³ K). In displacements as large as classical thermal motion's, the cubic forces are 17% of the harmonic ones. The strongest bonds set that figure, which says little of a loosely held atom. Over all the modes, most of which carry little heat, the phonons' widths are on average 8.0% of their frequencies. Four-phonon collisions make 14% of the scattering of those that carry the heat.", "Half of the heat is carried by phonons below 37 cm⁻¹, and nine tenths below 300, in a spectrum that reaches 551. Half is carried by free paths of over 18 nm, in modes that hold 1.0% of the heat capacity. Half is carried by phonons that are faster than 2.0 km/s, and half by those that live longer than 10 ps. These medians follow whichever modes still carry the heat, so more scattering can raise them. Those figures are of the mean over directions. In the worst one, half of the heat is carried by modes that hold 0.32% of the heat capacity, and the carriers' velocities have a median component that way of 1.1 km/s, and their lifetimes a median of 16 ps. In the best, those are 1.2%, 1.8 km/s and 5.6 ps.", "By frequency, in steps of 50 cm⁻¹ from zero, the shares of the heat are 64, 15, 5, 2, 2, 2, 2, 3 and 2%, with 3% above 450. By branch, counted from the lowest at each wavevector, the first 6 carry 23, 25, 23, 3, 3 and 1%, and the other 24 together 22%.", "These are the 8 modes with the largest shares of the heat on this mesh of 945 wavevectors, each with its number of equivalent wavevectors, its frequency, speed and lifetime, and their joint share: branch 2 at q = (0, 0, 1/7), ×2, 18 cm⁻¹, 2.8 km/s, 88 ps, 3.1%; branch 2 at q = (1/9, 1/15, −1/9), ×4, 20 cm⁻¹, 2.5 km/s, 46 ps, 2.4%; branch 2 at q = (0, 1/15, 0), ×2, 17 cm⁻¹, 2.7 km/s, 64 ps, 2.1%; branch 3 at q = (0, 1/15, 0), ×2, 25 cm⁻¹, 4.1 km/s, 28 ps, 2.1%; branch 3 at q = (0, 0, 1/7), ×2, 21 cm⁻¹, 3.3 km/s, 38 ps, 1.9%; branch 3 at q = (1/9, 0, −1/9), ×2, 17 cm⁻¹, 2.9 km/s, 46 ps, 1.9%; branch 3 at q = (0, 1/15, 1/7), ×4, 37 cm⁻¹, 4.1 km/s, 14 ps, 1.8%; branch 1 at q = (1/9, 1/15, −1/9), ×4, 13 cm⁻¹, 2.0 km/s, 56 ps, 1.8%. The modes nearest Γ also stand for the longer waves that the mesh misses, so their shares, and those of the lowest frequencies, depend on the mesh.", "It would be 14% higher without four-phonon scattering, the same with one isotope of each element, and the same by relaxation times. Tunnelling between modes gives 18% of it, or 0.45 W/(m K), which is left out of the shares of the heat above. Our own correction for the longest sound waves, which phono3py's mesh samples poorly, gives 10% of the conductivity. In grains of 100 nm, whose walls scatter every phonon, it is 1.93 W/(m K), or 78% as much. That includes 0.44 W/(m K) of tunnelling, which was calculated again with the walls' scattering added to the modes' widths. Of the heat in those grains, tunnelling aside, half is carried below 46 cm⁻¹ and nine tenths below 364, and the lowest three branches carry 62%. With tunnelling, the conductivity within such a grain is 0.91 W/(m K) along a, 2.92 along b and 1.81 along c. Tunnelling isn't calculated again for the mean values without four-phonon scattering and with one isotope of each element, but is held at 0.45 W/(m K).", "By the fitted force constants, the lowest optical mode at Γ is 70 cm⁻¹, with 57% of its kinetic energy on Sn and 33% on Bi; and the lowest mode of the waves that double the cell, at q = (1/2, 0, 1/2), is 23 cm⁻¹, with 59% of its kinetic energy on Bi and 30% on Sn. Under 40 cm⁻¹ the fit can be off by tens of cm⁻¹, and can hide a weak instability. A mode can be low because its atoms are heavy, so these shares needn't show which atom is held most loosely.", "At 300 K its phonons are strongly damped. Heat then also shifts their frequencies, which is left out, and can change the value by a third or more.", "A separate calculation of its harmonic spectrum, by frozen waves, found no imaginary mode at its own wavevectors.", "The remaining notes are on the crystal's structure and ground state.", "The crystal's relaxation moved far from the starting structure.", "Without spin–orbit coupling, a wide gap in r²SCAN of an oxide of Bi is typically within about 10% of the measured edge of absorption."]}, "run_times": {"this_property": ["Drawing of randomly displaced supercells: 3 s on 4 vCPUs (Intel Xeon).", "r²SCAN single point, 108 runs: from 15 s (40 atoms, 4 k-points) to 53 s (50 atoms, 6 k-points) on 4 vCPUs (Intel Xeon), summing to 47 min.", "r²SCAN single point, 38 runs: from 5 s (50 atoms, 2×2×2 k-mesh) to 45 s (50 atoms, 8 k-points) on 16 vCPUs, summing to 6.2 min.", "r²SCAN DFPT permittivity and Born charges with their ground state (10 atoms, 105 k-points, further k-points of its own for the field's response): 14 s on 16 vCPUs (Intel Xeon).", "phono3py and FourPhonon, phonon Boltzmann transport with three-phonon scattering and randomly sampled four-phonon processes, after a fit of force constants to given forces (10 atoms, 945 three-phonon q-points): 5.3 min on 16 vCPUs (AMD EPYC).", "Together these used 6.3 vCPU-hours."]}}